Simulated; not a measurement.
{"material": "amorphous SiO₂/largely crystalline HfO₂ with an oxide layer of 75% Ho and 25% Gd", "family": "dipole layers between amorphous silica and largely crystalline hafnia", "design": {"dopant": "Ho", "codopant": "Gd", "share": 25}, "added_cations_1e14_per_cm2": {"Gd": 1.81, "Ho": 5.44}, "method": "Learned potentials made this structure. NEP89 quenched the two films, and PET-MAD relaxed them, and then, with every mass set to 25 u, melted the middle of the stack at 5000 K, held it at 3200 K for 4.5 ps, cooled it to 1400 K in 9 ps and then to 100 K, and relaxed it. r²SCAN in VASP at 420 eV (PAW, Γ point, dipole correction) then relaxed it for up to 12 steps, towards 0.12 eV/Å. Atoms tagged 0 stayed where the potentials put them, and those tagged 2 moved as one body. A threshold shift is the vacuum step of a blank, which is the same stack with a layer of HfO₂, less this stack's. The learned potential is poor for open 4f shells, so it melted Y in place of Gd, and only the DFT relaxation tells the two apart. There Gd is trivalent, with its 4f electrons held in the core, so their levels are left out of the gap. The learned potential is poor for open 4f shells, so it melted Y in place of Ho, and only the DFT relaxation tells the two apart. There Ho is trivalent, with its 4f electrons held in the core, so their levels are left out of the gap. Our DFT code has no PAW file of Eu, Gd or Yb with 4f in the core, so VASP calculated these cells. The undoped ones are our DFT code's.", "check_against_measurements": "This method missed its check: for six elements, differences between mean shifts were 0.32 V off, where 0.25 was allowed and predicting no change gives 0.44. That supports a large change's direction, and not its size. The other quantities are unchecked. Measured with Gd alone, in other stacks: about −0.35 V from a cap of unknown dose, though +0.11 V without the gate's silicon overlayer (Caraveo-Frescas et al., Applied Physics Letters, 2012). No measured shift was compared for Ho.", "limits": "There is no silicon channel, gate metal or fixed charge, and the layer was put at the interface by hand. The potentials have no explicit long-range electrostatics. PET-MAD's energies favour large dipoles more than r²SCAN's do, so it probably exaggerates differences between layers. The slab's free faces can set its gap. The melt's height is fixed by an assumed volume for each oxide, which the added thickness mostly repeats.", "note": "This is one small glass. Its step scatters from glass to glass by 0.6 to 1.2 V, depending on the layer, so only the mean of many is a prediction. A state's shares are of its weight inside VASP's PAW spheres, and another division would give other shares.", "caution": "Some of these results are doubtful; see the notes after them.", "zero_of_the_shifts": "The blank only adds HfO₂ to HfO₂, which should shift nothing, yet its vacuum step lies 0.26 ± 0.05 V from that of the stack with no layer, for an unknown cause. So the zero of these shifts is unsure by about that much, and those from the blank were mostly more negative than the measured ones. This layer's mean shift is negative from the blank and positive from the stack with no layer, so the calculation doesn't show which way it moves a threshold.", "threshold_shift_of_all_cells_V": {"mean": -0.245, "standard_error": 0.076, "cells": 127, "mean_from_the_stack_with_no_layer": 0.015}, "r2SCAN": {"vacuum_step_hafnia_less_silica_eV": -1.462, "slab_gap_eV": 4.254, "highest_filled_state_shares": {"O": 0.91, "Si": 0.0, "Hf": 0.06, "Ho": 0.03, "Gd": 0.01}, "lowest_empty_state_shares": {"O": 0.14, "Si": 0.0, "Hf": 0.85, "Ho": 0.0, "Gd": 0.0}, "threshold_shift_V": -0.234, "largest_force_left_eV_per_angstrom": 0.217, "dopants": {"Gd": {"effective_coordination_number": 4.95, "oxygen_bond_angstrom": 2.267, "share_of_its_oxygens_on_Si": 0.44, "share_of_its_oxygens_on_Hf": 0.44}, "Ho": {"effective_coordination_number": 5.96, "oxygen_bond_angstrom": 2.276, "share_of_its_oxygens_on_Si": 0.34, "share_of_its_oxygens_on_Hf": 0.79}}, "Si_O_Si_bridges": 41, "oxygens_on_one_Si": 15, "O_O_bonds": 0}, "structure_from_the_learned_potentials": {"cell_angstrom": [10.5, 10.5, 29.0], "elements": "O O O O O Si Si O O O O O O O Si O O Si O O O Si Si Si Si O O Si O O O Si O Si O O O O O O O Si O O O Si O Si O O Si Si O O Si O Si O O Si Si O O O Si O Si O O Si O Si O O O O Hf Hf O Hf Hf O O O O O O O O Hf O O Hf Hf O Hf O Hf Hf O O O Hf O Hf Hf O Hf O Hf O O O O Hf O Hf Hf O Hf O Hf O Hf O O O O O O O O O O O O O O O Hf Hf Hf O O Ho O O O Ho O O O Gd Gd Ho O O O Ho Ho Ho O O O", "tags": "00010000110000011110000101110100111110010010011010111110110100111001111021121221221111122221212221111121122211212212122211121112221211222121211211111111111111111111", "positions_angstrom": [[8.595, 2.858, 5.205], [7.49, 2.323, 7.516], [4.572, 2.184, 7.8], [5.28, 7.61, 12.174], [8.938, 7.068, 8.457], [7.246, 3.088, 6.106], [4.482, 1.883, 6.211], [7.182, 4.684, 6.389], [8.316, 3.251, 11.897], [3.22, 1.107, 9.591], [0.291, 10.341, 7.87], [3.583, 8.041, 5.754], [9.866, 8.601, 6.164], [5.073, 6.066, 6.318], [10.054, 2.414, 5.808], [10.212, 4.901, 11.495], [5.016, 7.74, 17.993], [4.028, 2.567, 9.373], [4.008, 2.49, 13.333], [5.875, 2.416, 5.527], [7.478, 7.368, 6.355], [3.532, 6.531, 6.358], [8.811, 2.454, 8.438], [5.788, 8.742, 11.159], [6.568, 6.095, 6.892], [8.868, 3.753, 9.394], [0.365, 7.576, 11.553], [3.275, 0.696, 16.998], [2.935, 6.519, 7.878], [3.421, 4.124, 9.536], [10.207, 0.818, 5.47], [3.209, 9.513, 6.341], [5.563, 4.582, 12.714], [1.428, 6.354, 14.432], [0.823, 10.03, 12.427], [2.068, 9.255, 10.257], [8.969, 1.146, 9.349], [2.65, 5.409, 5.544], [6.499, 6.269, 8.513], [5.024, 2.644, 10.721], [4.184, 0.282, 5.966], [2.167, 3.931, 6.085], [1.544, 5.883, 10.032], [8.343, 9.506, 7.982], [10.048, 2.59, 7.418], [7.639, 6.836, 9.519], [2.329, 7.768, 17.963], [9.527, 10.202, 8.88], [7.929, 5.751, 10.714], [0.786, 3.398, 5.381], [5.152, 3.08, 12.314], [0.715, 9.122, 11.141], [9.928, 9.44, 10.205], [4.685, 9.414, 10.154], [0.844, 6.052, 11.499], [2.064, 4.099, 7.719], [3.299, 9.95, 9.472], [3.818, 10.007, 14.369], [1.741, 9.798, 5.746], [8.821, 4.388, 10.87], [8.673, 8.107, 7.188], [3.147, 9.31, 7.943], [1.844, 7.921, 14.64], [6.43, 9.938, 12.081], [7.414, 9.954, 13.374], [3.262, 2.797, 5.68], [2.335, 5.307, 8.79], [7.031, 8.142, 10.24], [8.517, 0.674, 13.032], [7.979, 2.227, 13.105], [7.862, 8.43, 13.756], [0.245, 10.005, 6.28], [3.906, 2.716, 23.728], [7.177, 0.866, 17.754], [2.195, 9.935, 16.602], [1.464, 2.716, 23.788], [8.716, 0.903, 19.617], [2.613, 4.465, 23.363], [9.113, 7.965, 21.774], [0.984, 9.663, 18.332], [0.025, 6.214, 22.264], [9.154, 9.72, 23.724], [2.432, 6.186, 19.959], [10.028, 9.899, 15.41], [10.328, 2.616, 16.554], [1.968, 1.169, 18.136], [2.501, 9.736, 19.684], [9.153, 2.72, 23.727], [6.712, 2.717, 23.781], [2.612, 0.965, 23.362], [6.393, 0.968, 21.963], [7.66, 6.501, 19.072], [7.859, 4.467, 23.355], [6.483, 6.244, 17.261], [1.464, 9.714, 23.787], [0.027, 2.717, 22.258], [9.116, 0.973, 21.77], [0.827, 2.92, 18.282], [3.338, 1.222, 19.836], [7.706, 9.595, 19.64], [2.383, 5.49, 15.381], [5.614, 2.586, 16.03], [2.612, 7.964, 23.364], [7.561, 2.567, 19.593], [1.07, 6.231, 18.519], [5.275, 6.218, 22.254], [6.389, 4.468, 21.964], [7.86, 7.966, 23.356], [6.766, 0.102, 14.754], [4.944, 1.156, 14.611], [3.865, 0.968, 21.776], [6.341, 2.092, 13.019], [6.713, 6.218, 23.78], [3.906, 9.72, 23.734], [8.931, 7.96, 19.642], [3.864, 7.971, 21.777], [3.744, 7.892, 19.636], [7.862, 0.968, 23.354], [1.141, 0.966, 21.972], [0.028, 9.715, 22.257], [10.242, 6.326, 20.117], [6.118, 2.722, 18.082], [10.198, 4.777, 17.983], [5.275, 2.717, 22.255], [10.375, 6.181, 14.982], [1.647, 5.826, 12.888], [10.158, 2.636, 19.907], [1.139, 4.468, 21.977], [1.466, 6.215, 23.795], [3.908, 6.218, 23.731], [10.292, 9.645, 20.132], [6.714, 9.718, 23.782], [4.924, 6.204, 20.182], [7.702, 6.1, 15.598], [9.11, 4.473, 21.772], [3.862, 4.471, 21.774], [9.154, 6.216, 23.736], [4.963, 2.797, 20.087], [1.141, 7.961, 21.975], [6.174, 9.563, 18.167], [5.274, 9.718, 22.258], [3.71, 4.535, 19.662], [9.881, 0.51, 18.048], [6.391, 7.968, 21.965], [3.829, 4.09, 16.009], [2.342, 2.905, 19.992], [2.26, 4.451, 17.978], [10.228, 7.934, 17.999], [8.814, 1.014, 16.051], [4.63, 10.124, 16.828], [5.047, 9.622, 19.952], [4.308, 1.545, 18.108], [6.226, 6.409, 13.623], [9.044, 7.971, 15.586], [8.611, 4.521, 19.565], [7.471, 4.268, 17.519], [7.364, 8.295, 17.109], [5.086, 6.345, 15.613], [1.576, 10.126, 14.356], [3.675, 8.18, 16.011], [9.196, 4.435, 15.911], [3.133, 1.769, 15.774], [4.949, 4.568, 17.94], [8.48, 2.815, 14.529]]}, "structure_after_r2SCAN": {"cell_angstrom": [10.5, 10.5, 29.0], "elements": "O O O O O Si Si O O O O O O O Si O O Si O O O Si Si Si Si O O Si O O O Si O Si O O O O O O O Si O O O Si O Si O O Si Si O O Si O Si O O Si Si O O O Si O Si O O Si O Si O O O O Hf Hf O Hf Hf O O O O O O O O Hf O O Hf Hf O Hf O Hf Hf O O O Hf O Hf Hf O Hf O Hf O O O O Hf O Hf Hf O Hf O Hf O Hf O O O O O O O O O O O O O O O Hf Hf Hf O O Ho O O O Ho O O O Gd Gd Ho O O O Ho Ho Ho O O O", "tags": "00010000110000011110000101110100111110010010011010111110110100111001111021121221221111122221212221111121122211212212122211121112221211222121211211111111111111111111", "positions_angstrom": [[8.595, 2.858, 5.205], [7.49, 2.323, 7.516], [4.572, 2.184, 7.8], [5.278, 7.57, 11.992], [8.938, 7.068, 8.457], [7.246, 3.088, 6.106], [4.482, 1.883, 6.211], [7.182, 4.684, 6.389], [8.304, 3.26, 11.701], [3.115, 1.124, 9.547], [0.291, 10.341, 7.87], [3.583, 8.041, 5.754], [9.866, 8.601, 6.164], [5.073, 6.066, 6.318], [10.054, 2.414, 5.808], [10.179, 4.944, 11.467], [5.169, 7.693, 17.456], [3.97, 2.556, 9.323], [4.115, 2.59, 13.243], [5.875, 2.416, 5.527], [7.478, 7.368, 6.355], [3.532, 6.531, 6.358], [8.811, 2.454, 8.438], [5.747, 8.763, 11.041], [6.568, 6.095, 6.892], [8.862, 3.835, 9.286], [0.396, 7.579, 11.605], [3.464, 0.526, 16.546], [2.935, 6.519, 7.878], [3.371, 4.122, 9.564], [10.207, 0.818, 5.47], [3.209, 9.513, 6.341], [5.736, 4.53, 12.443], [1.676, 6.303, 14.153], [0.787, 10.15, 12.264], [2.042, 9.206, 10.205], [8.995, 1.158, 9.367], [2.65, 5.409, 5.544], [6.499, 6.269, 8.513], [5.037, 2.58, 10.58], [4.184, 0.282, 5.966], [2.167, 3.931, 6.085], [1.419, 5.921, 9.902], [8.343, 9.506, 7.982], [10.048, 2.59, 7.418], [7.632, 6.879, 9.488], [2.478, 7.597, 17.451], [9.527, 10.202, 8.88], [7.921, 5.815, 10.713], [0.786, 3.398, 5.381], [5.226, 3.056, 12.135], [0.693, 9.11, 11.09], [9.89, 9.346, 10.156], [4.649, 9.478, 10.093], [0.848, 6.058, 11.404], [2.064, 4.099, 7.719], [3.244, 9.969, 9.444], [3.932, 9.889, 13.825], [1.741, 9.798, 5.746], [8.824, 4.442, 10.766], [8.673, 8.107, 7.188], [3.147, 9.31, 7.943], [1.847, 7.917, 14.272], [6.414, 9.929, 11.967], [7.61, 9.891, 13.062], [3.262, 2.797, 5.68], [2.335, 5.307, 8.79], [7.022, 8.209, 10.137], [8.626, 0.637, 12.616], [8.023, 2.144, 12.82], [8.123, 8.39, 13.356], [0.245, 10.005, 6.28], [4.015, 2.595, 23.147], [7.342, 0.797, 17.307], [2.471, 9.731, 16.206], [1.573, 2.595, 23.208], [8.792, 0.843, 19.113], [2.722, 4.344, 22.782], [9.223, 7.844, 21.193], [1.085, 9.564, 17.805], [0.134, 6.093, 21.683], [9.263, 9.599, 23.143], [2.543, 6.031, 19.405], [10.289, 9.866, 15.168], [10.54, 2.501, 16.014], [2.095, 1.042, 17.613], [2.621, 9.614, 19.131], [9.263, 2.598, 23.146], [6.821, 2.596, 23.2], [2.722, 0.844, 22.781], [6.502, 0.846, 21.382], [7.789, 6.393, 18.585], [7.968, 4.346, 22.774], [6.676, 6.197, 16.75], [1.573, 9.592, 23.206], [0.136, 2.596, 21.677], [9.225, 0.852, 21.19], [0.939, 2.772, 17.801], [3.413, 1.086, 19.311], [7.843, 9.502, 19.119], [2.879, 5.699, 15.024], [5.708, 2.436, 15.612], [2.722, 7.843, 22.783], [7.672, 2.505, 19.101], [1.202, 6.084, 17.969], [5.384, 6.096, 21.673], [6.498, 4.346, 21.383], [7.969, 7.845, 22.775], [7.025, 0.026, 14.467], [5.121, 0.929, 14.26], [3.975, 0.846, 21.196], [6.388, 1.983, 12.745], [6.822, 6.097, 23.199], [4.015, 9.598, 23.153], [9.053, 7.855, 19.081], [3.974, 7.85, 21.196], [3.87, 7.759, 19.066], [7.972, 0.846, 22.773], [1.25, 0.845, 21.392], [0.138, 9.594, 21.676], [10.367, 6.23, 19.553], [6.225, 2.646, 17.608], [10.305, 4.6, 17.523], [5.384, 2.596, 21.674], [10.7, 5.939, 14.773], [1.834, 5.705, 12.633], [10.265, 2.517, 19.431], [1.248, 4.347, 21.396], [1.575, 6.094, 23.214], [4.018, 6.096, 23.15], [10.437, 9.487, 19.575], [6.823, 9.597, 23.201], [5.03, 6.074, 19.592], [7.988, 6.027, 15.174], [9.22, 4.352, 21.191], [3.971, 4.35, 21.193], [9.263, 6.095, 23.154], [5.064, 2.697, 19.53], [1.25, 7.84, 21.394], [6.335, 9.476, 17.652], [5.384, 9.597, 21.677], [3.806, 4.412, 19.086], [10.049, 0.507, 17.616], [6.5, 7.847, 21.384], [3.934, 3.819, 15.416], [2.446, 2.787, 19.437], [2.344, 4.289, 17.407], [10.379, 7.818, 17.455], [8.987, 0.928, 15.668], [4.896, 10.079, 16.17], [5.17, 9.496, 19.402], [4.476, 1.313, 17.657], [6.539, 6.368, 13.213], [9.398, 7.86, 15.194], [8.728, 4.435, 19.047], [7.568, 4.18, 17.027], [7.597, 8.211, 16.68], [5.436, 6.439, 15.133], [1.757, 10.16, 14.068], [3.838, 7.992, 15.471], [9.336, 4.302, 15.514], [3.233, 1.572, 15.318], [5.007, 4.4, 17.36], [8.529, 2.69, 14.244]]}, "notes_on_the_results": {"known_limit": "Where our DFT code holds a lanthanide's 4f shell in the core, it uses pslibrary's PAW files with an added f projector. That projector was set by agreement with VASP, so a repeat in VASP isn't wholly independent. "}, "run_times": ["melt and quench of 2 cells with the learned potential PET-MAD, 64 runs (164 atoms): 2,476 to 5,236 s each on 4 vCPUs (AMD EPYC, Intel Xeon).", "r²SCAN relaxation in VASP, 128 runs (164 atoms): 1,748 to 6,874 s each on 16 vCPUs (AMD EPYC, Intel Xeon).", "HSE06 single point in VASP, 4 runs (164 atoms): 1,313 to 2,103 s each on 16 vCPUs (AMD EPYC, Intel Xeon)."]}